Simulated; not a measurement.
{"formula": "K2Mn(SO4)2·4H2O", "space_group": "P-1", "property": "a calculation that gave no result", "of": {"calculation": "Bader's analysis"}, "method": {"name": "Bader's analysis, for the crystal as relaxed in r²SCAN+U (U = 1.7 eV on Mn)", "program": "dft"}, "notes": ["The remaining notes are on the crystal's structure and ground state.", "In our tests on oxides of divalent Mn or Ni, the gap in r²SCAN with a U was mostly too narrow, by up to 1.8 eV.", "r²SCAN+U can choose the wrong magnetic order, or give one to a crystal that really has none."], "caution": "The crystal's structure or ground state is in some doubt; see the notes after the results.", "structure": {"cell": {"a": 7.686, "b": 7.691, "c": 9.876, "alpha": 85.13, "beta": 86.99, "gamma": 77.15}, "sites": [["K", "2i", 0.0803, 0.5849, 0.7665], ["K", "2i", 0.3976, 0.9415, 0.269], ["Mn", "1a", 0, 0, 0], ["Mn", "1h", 0.5, 0.5, 0.5], ["H", "2i", 0.0579, 0.7712, 0.2332], ["H", "2i", 0.1456, 0.7133, 0.4596], ["H", "2i", 0.1739, 0.6771, 0.1151], ["H", "2i", 0.2171, 0.9455, 0.7667], ["H", "2i", 0.2504, 0.8312, 0.5374], ["H", "2i", 0.3217, 0.8342, 0.8869], ["H", "2i", 0.4559, 0.4278, 0.785], ["H", "2i", 0.462, 0.4017, 0.2234], ["S", "2i", 0.2068, 0.2053, 0.5446], ["S", "2i", 0.2918, 0.291, 0.0234], ["O", "2i", 0.0435, 0.2966, 0.6204], ["O", "2i", 0.1316, 0.7943, 0.152], ["O", "2i", 0.1671, 0.1982, 0.4023], ["O", "2i", 0.1725, 0.1669, 0.0675], ["O", "2i", 0.1962, 0.4764, 0.0429], ["O", "2i", 0.2003, 0.877, 0.8537], ["O", "2i", 0.2598, 0.7155, 0.4991], ["O", "2i", 0.27, 0.0205, 0.6089], ["O", "2i", 0.3468, 0.2736, 0.8787], ["O", "2i", 0.3503, 0.3027, 0.558], ["O", "2i", 0.4505, 0.2422, 0.1105], ["O", "2i", 0.4925, 0.4905, 0.2783]], "relaxed_in": "r²SCAN+U (U = 1.7 eV on Mn)", "starting_structure": "a calculated one from the Materials Project"}, "ground_state": {"method": "r²SCAN+U", "program": "dft", "energy_above_hull_meV_per_atom": 1, "magnetic_order": "ferromagnetic", "kind_of_order_is_decided_in_this_method": false}, "notes_on_the_results": {"notes": ["The DFT code has no result, since this run didn't finish.", "The remaining notes are on the crystal's structure and ground state.", "The crystal's relaxation began in space group P1 with 50 atoms in the primitive cell, and ended within 0.03 Å of the higher symmetry of space group P-1.", "The magnetic order is undecided, since the lowest states are too close to rank with confidence.", "The gap depends on the order: in r²SCAN+U and on the same k-points, another state, with opposed spins and no net moment, has a gap that is 0.11 eV wider."]}, "run_times": {"this_calculation": ["r²SCAN+U single point with Bader charges, stopped by an error, 2 runs (50 atoms, 96 k-points, spin-polarised): 5.9 to 11 min each on 16 vCPUs (Intel Xeon).", "r²SCAN+U single point with Bader charges, stopped by an error (50 atoms, 96 k-points, spin-polarised): 7.1 min on 32 vCPUs (Intel Xeon).", "Together these used 8.4 vCPU-hours."]}}